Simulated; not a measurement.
{"formula": "SrB4O7", "space_group": "Pmn2_1", "property": "relaxed structure and ground state", "method": {"name": "PBE", "program": "VASP 6.6.1", "in_general": "The crystal is relaxed with density functional theory in VASP, a plane-wave PAW code, using PBE, a GGA functional, with spin. DFT starts from a learned potential's guess (PET-MAD or PET-OMat) where that lies near the starting structure, and from the starting structure too where the guess goes far. A few collinear magnetic orders are tried wherever a moment survives, and the relaxation keeps the starting symmetry unless such an order lowers it. All this is at 0 K, for perfectly ordered crystals, without zero-point energy, spin–orbit coupling, a Hubbard U or long-range dispersion forces. VASP gives the energies, forces and stresses, and our own optimiser moves the atoms and the cell, with the stress corrected for the finite cutoff."}, "structure": {"cell": {"a": 10.826, "b": 4.471, "c": 4.279}, "sites": [["Sr", "2a", 0, 0.2101, 0], ["B", "4b", 0.1217, 0.674, 0.4755], ["B", "4b", 0.249, 0.822, 1.0021], ["O", "2a", 0, 0.7696, 0.5811], ["O", "4b", 0.1357, 0.7287, 0.1409], ["O", "4b", 0.1418, 0.3577, 0.546], ["O", "4b", 0.2213, 0.8692, 0.6451]], "relaxed_in": "PBE", "starting_structure": "a measured one from the Crystallography Open Database", "before_relaxation": {"space_group": "Pmn2_1", "cell": {"a": 10.724, "b": 4.447, "c": 4.239}, "sites": [["Sr", "2a", 0, 0.212, 0], ["B", "4b", 0.122, 0.674, 0.469], ["B", "4b", 0.249, 0.821, 0.995], ["O", "2a", 0, 0.774, 0.576], ["O", "4b", 0.135, 0.726, 0.132], ["O", "4b", 0.141, 0.357, 0.541], ["O", "4b", 0.223, 0.868, 0.636]]}}, "values": {"volume_Å3_per_atom": 8.63, "density_g_per_cm3": 3.89, "formation_energy_eV_per_atom": -2.592, "band_gap_eV": 7.15, "least_direct_gap_eV": 7.51, "magnetic_order": "none"}, "measured": ["Measured at an unlisted temperature: a = 10.724 Å, b = 4.447 Å and c = 4.239 Å (Gaodeng Xuexiao Huaxue Xuebao 22, 154, 2001; COD 1532016). The relaxed volume is 2.5% larger. In the measured cell, the relaxed fractional coordinates put every atom within 0.03 Å of its measured place."], "notes_on_the_results": {"notes": ["Relaxed SrB₄O₇: space group Pmn2_1, 24 atoms in the primitive cell, 8.63 Å³ per atom, 3.89 g/cm³", "Neighbours: Sr has 15 O at 2.56 to 3.22 Å [1 more O at 3.53 Å]. B1 and B2 have 4 O at 1.43 to 1.57 Å. O1 has 2 B at 1.46 Å (129° apart) and 1 Sr at 2.66 Å. O2 has 2 B at 1.43 and 1.46 Å (123° apart) and 2 Sr at 2.67 and 2.81 Å. O3 has 2 B at 1.44 and 1.46 Å (129° apart) and 2 Sr at 2.56 and 2.87 Å. O4 has 3 B (1 at 1.54 and 2 at 1.57 Å) and 1 Sr at 3.10 Å. The shortest Sr–B distance is 3.19 Å.", "Formation energy: −2.592 eV per atom, from fcc Sr (space group Fm-3m), α-rhombohedral B (space group R-3m) and O₂ molecules.", "Magnetism: no moments survive from a start with parallel spins.", "Band gap (PBE): 7.15 eV, indirect, from a point near k = (0, 0.5, 0.43) to Γ. The least direct gap is 7.51 eV, at Γ. Here k is in the reciprocal axes of the conventional cell."]}, "run_times": {"this_calculation": ["VASP, PBE single point, 2 runs (24 atoms): 68 s (24 k-points, spin-polarised, light settings) and 72 s (100 k-points) on 32 vCPUs.", "The learned potential PET-OMat, finite-difference Hessian to precondition DFT's relaxation (24 atoms): 12 s on 4 vCPUs (AMD EPYC).", "VASP, PBE relaxation (24 atoms, 24 k-points, 3 steps): 95 s on 32 vCPUs (AMD EPYC).", "VASP, PBE single point with band energies (24 atoms, 48 k-points, bands at 103 k-points): 2.0 min on 32 vCPUs (AMD EPYC).", "Together these used 3.2 vCPU-hours."]}}